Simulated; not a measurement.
{"subject": "Diffusion of Ag in place of Si, with one Si vacancy, along the (131) twin boundary of TiSi2 (C54)", "series": ["Vacancies, alone or with a guest, diffusing along the (131) twin boundary of TiSi2 (C54), in which the moving element changes", "Diffusion of Ag in place of Si, with one Si vacancy, along grain boundaries of TiSi2 (C54), in which the boundary changes"], "method": "Plane-wave PAW r²SCAN, at a cutoff of 420 eV, with no spin–orbit coupling, zero-point energy, tunnelling or entropy. The periodic cell has 144 sites and one defect, 8.3 Å from its images. Its size is fixed, as are the atoms at its second boundary, 13.7 Å away. The perfect crystal's cell has 96 sites, and meshes that are about as dense. A learned potential proposed the defect's forms and the hops between them, some of several atoms at once, within about 4.5 Å of the boundary. An optimiser of ours then relaxed on r²SCAN's forces the forms that might be lowest, and the forms and saddles of the lowest routes, aiming at 0.03 eV/Å, on 5 k-points and with a Gaussian smearing of 0.25 eV. Those runs had no spin. It passed by those of the host's hops that the potential, corrected by the case's DFT results, put about 0.3 eV or more under their route's top. Hops in which atoms pass from site to site in a ring round the cell, or that take an antisite about half its width from the rest of the defect, were left out. Each relaxed hop was traced from end to end, in steps that move no atom by more than about 1 Å, so a short one may have no points but its ends and its top. No frequencies were calculated. Each energy is a single point on 27 k-points, with a search for lower electronic states, extrapolated from a smearing of 0.15 eV. There the program solves a few k-points and interpolates to the rest, and the search's trials take a coarser mesh. The other methods are such single points on r²SCAN's deciding structures, on 27 k-points, scaled to their own volume of TiSi2: PBEsol (330 eV, lengths × 0.996) and RPBE (330 eV, lengths × 1.0114). Lengths, charges and moments are r²SCAN's. A route is a chain of hops that carries Ag on without end, at least partly along the named direction, and its migration barrier is its highest point over that defect's lowest form. A guest and its vacancy or extra atom travel together, within about half the cell's width, so routes on which they part are left out. Of the host's atoms only Si was sent from site to site, so forms and routes with antisites weren't sought, though any that turned up count. They could raise or lower the barrier. Each migration barrier counts from the lowest state in its own cell, so where the boundary binds the mover it can have a higher one than the crystal and still carry more.", "known_errors": "In random cases without a gap, a second search, twice as hard and on another potential, changed the easiest direction's value by 0.03 eV on average (2% of the mean value), and by over 0.1 eV in 4 of 32, and the other direction's by 0.02 eV on average (1% of the mean value), and by over 0.1 eV in 3 of 32. In tests, mostly of metals' grain boundaries, a new search in a cell of about twice the area changed the easiest direction's value by 0.15 eV on average (8% of the mean value), and by over 0.1 eV in 7 of 12, and the other direction's by 0.13 eV on average (6% of the mean value), and by over 0.1 eV in 3 of 11. One ordered boundary or interface at 0 K isn't a real one, which is more disordered and has many routes. ", "lab_check": "Too few measurements could be compared to pass or fail our migration barriers in conducting compounds. The mean error of r²SCAN was 1.56 eV for 3 loosely measured activation energies of guests in films of TiN (205% of their size, with all of ours too high). Such measurements disagree widely, and a film may have open gaps between its grains.", "clean_boundary": {"method": "r²SCAN", "crystal": "C54", "disorientation_deg": 66.71, "energy_J_m2": 0.543, "excess_volume_A": -0.03, "work_of_separation_J_m2": 3.09, "roomiest_hole_radius_A": 1.89, "roomiest_hole_radius_in_the_bulk_A": 1.74, "repeat_in_coincidence_cells": 1, "found_by": "A search of 1,175 trials on interatomic potentials, ranked by the learned PET-MAD, varied the grains' slide, the boundary's number of atoms and its repeat, at the crystal's composition. r²SCAN relaxed the lowest candidates, and this is the lowest of those that ended soundly, or the simplest that ties with it."}, "in_the_perfect_crystal": [{"defect": "Ag in place of Si, with one Si vacancy", "searched": {"PET-MAD": {"starts": 48, "forms": 21, "paths": 65}, "r²SCAN": {"forms": 6, "paths": 5, "further_tops_looked_at": 1}}, "forms": [{"form": "A", "Ag": {"neighbours_A": {"Ti": [2.63, 2.7, 2.77, 2.83, 2.89], "Si": [2.65, 2.68, 2.79, 2.91, 2.92, 3.04, 3.24]}, "next_atom_beyond_those_A": 3.43, "Voronoi_volume_A3": 16.8, "from_the_nearest_Si_site_A": 0.28, "Bader_charge_e": -0.48}, "emptiest_Si_site_before_it_was_emptied": {"neighbours_A": {"Si": [2.52, 2.52, 2.67, 2.79, 2.79, 3.19, 3.19, 3.19, 3.19], "Ti": [2.55, 2.55, 2.74, 2.74, 2.78]}, "next_atom_beyond_those_A": 4.18, "Voronoi_volume_A3": 13.9}, "nearest_atom_to_that_site_now_A": 2.24, "Ag_to_that_A": 2.24, "over_the_lowest_form_eV": {"r²SCAN": 0.0}}, {"form": "B", "Ag": {"neighbours_A": {"Ti": [2.57, 2.57], "Si": [2.58, 2.58, 2.59, 2.59]}, "next_atom_beyond_those_A": 3.13, "Voronoi_volume_A3": 17.3, "from_the_nearest_Si_site_A": 1.32, "Bader_charge_e": -0.63}, "emptiest_Si_site_before_it_was_emptied": {"neighbours_A": {"Si": [2.52, 2.52, 2.67, 2.79, 2.79, 3.19, 3.19, 3.19, 3.19], "Ti": [2.55, 2.55, 2.74, 2.74, 2.78]}, "next_atom_beyond_those_A": 4.18, "Voronoi_volume_A3": 13.9}, "nearest_atom_to_that_site_now_A": 1.35, "Ag_to_that_A": 1.35, "over_the_lowest_form_eV": {"r²SCAN": 0.01}}, {"form": "C", "Ag": {"neighbours_A": {"Si": [2.55, 2.66, 2.74, 2.82, 3.11, 3.18, 3.18, 3.22], "Ti": [2.65, 2.66, 2.76, 2.81, 2.89]}, "next_atom_beyond_those_A": 4.07, "Voronoi_volume_A3": 16.1, "from_the_nearest_Si_site_A": 0.14, "Bader_charge_e": -0.65}, "emptiest_Si_site_before_it_was_emptied": {"neighbours_A": {"Si": [2.52, 2.52, 2.67, 2.79, 2.79, 3.19, 3.19, 3.19, 3.19], "Ti": [2.55, 2.55, 2.74, 2.74, 2.78]}, "next_atom_beyond_those_A": 4.18, "Voronoi_volume_A3": 13.9}, "nearest_atom_to_that_site_now_A": 2.52, "Ag_to_that_A": 2.67, "over_the_lowest_form_eV": {"r²SCAN": 0.51}}, {"form": "D", "Ag": {"neighbours_A": {"Si": [2.58, 2.59, 2.71, 2.74, 2.77, 3.13, 3.17, 3.18, 3.19], "Ti": [2.66, 2.67, 2.78, 2.78, 2.86]}, "next_atom_beyond_those_A": 4.18, "Voronoi_volume_A3": 14.6, "from_the_nearest_Si_site_A": 0.02, "Bader_charge_e": -0.57}, "emptiest_Si_site_before_it_was_emptied": {"neighbours_A": {"Si": [2.52, 2.52, 2.67, 2.79, 2.79, 3.19, 3.19, 3.19, 3.19], "Ti": [2.55, 2.55, 2.74, 2.74, 2.78]}, "next_atom_beyond_those_A": 4.18, "Voronoi_volume_A3": 13.9}, "nearest_atom_to_that_site_now_A": 2.52, "Ag_to_that_A": 4.75, "over_the_lowest_form_eV": {"r²SCAN": 0.59}}, {"form": "E", "Ag": {"neighbours_A": {"Si": [2.59, 2.59, 2.67, 2.79, 2.8, 3.14, 3.15, 3.19, 3.19], "Ti": [2.66, 2.66, 2.77, 2.78, 2.83]}, "next_atom_beyond_those_A": 4.17, "Voronoi_volume_A3": 14.6, "from_the_nearest_Si_site_A": 0.02, "Bader_charge_e": -0.57}, "emptiest_Si_site_before_it_was_emptied": {"neighbours_A": {"Si": [2.52, 2.52, 2.67, 2.79, 2.79, 3.19, 3.19, 3.19, 3.19], "Ti": [2.55, 2.55, 2.74, 2.74, 2.78]}, "next_atom_beyond_those_A": 4.18, "Voronoi_volume_A3": 13.9}, "nearest_atom_to_that_site_now_A": 2.54, "Ag_to_that_A": 4.78, "over_the_lowest_form_eV": {"r²SCAN": 0.61}}], "main_hops": [{"hop": 1, "between_forms": ["B", "D"], "atoms_that_move_A": [["Si", 2.65], ["Ag", 1.34]], "Ag_at_the_top": {"neighbours_A": {"Si": [2.55, 2.56, 2.83, 2.89, 2.97, 2.99, 3.06, 3.3, 3.31], "Ti": [2.69, 2.71, 2.72, 2.73, 2.99]}, "next_atom_beyond_those_A": 4.02, "Voronoi_volume_A3": 15.3, "Bader_charge_e": -0.54}, "top_over_its_two_ends_eV": {"r²SCAN": [0.8, 0.23]}, "top_over_the_lowest_form_eV": {"r²SCAN": 0.81}}, {"hop": 2, "between_forms": ["one that isn't listed", "D"], "atoms_that_move_A": [["Si", 2.64]], "Si_at_the_top": {"neighbours_A": {"Si": [2.31, 2.4], "Ti": [2.5, 2.52, 2.53, 2.71]}, "next_atom_beyond_those_A": 3.15, "Voronoi_volume_A3": 16.7, "Bader_charge_e": -0.77}, "top_over_the_lowest_form_eV": {"r²SCAN": 0.93}}, {"hop": 3, "between_forms": ["E", "one that isn't listed"], "atoms_that_move_A": [["Si", 2.63]], "Si_at_the_top": {"neighbours_A": {"Ti": [2.45, 2.45], "Si": [2.56, 2.56, 2.59, 2.59]}, "next_atom_beyond_those_A": 3.1, "Voronoi_volume_A3": 16.8, "Bader_charge_e": -0.61}, "top_over_the_lowest_form_eV": {"r²SCAN": 0.96}}, {"hop": 4, "between_forms": ["E", "C"], "atoms_that_move_A": [["Si", 2.69]], "Si_at_the_top": {"neighbours_A": {"Si": [2.31, 2.43], "Ti": [2.51, 2.54, 2.57, 2.69]}, "next_atom_beyond_those_A": 3.23, "Voronoi_volume_A3": 16.9, "Bader_charge_e": -0.8}, "top_over_its_two_ends_eV": {"r²SCAN": [0.41, 0.51]}, "top_over_the_lowest_form_eV": {"r²SCAN": 1.02}}], "lowest_route_in_any_direction": {"hops_in_a_repeat": 18, "repeat_A": 4.78, "highest_hop": 4, "migration_barrier_eV": {"r²SCAN": 1.02, "PBEsol": 1.08, "RPBE": 0.99}}}], "at_the_boundary": [{"defect": "Ag in place of Si, with one Si vacancy", "searched": {"PET-MAD": {"starts": 292, "forms": 264, "paths": 543}, "r²SCAN": {"forms": 35, "paths": 26, "further_tops_looked_at": 23}}, "forms": [{"form": "A", "Ag": {"height_A": 0.71, "neighbours_A": {"Si": [2.49, 2.79, 2.79, 2.82, 2.99, 3.08, 3.15], "Ti": [2.65, 2.8, 2.87, 3.0, 3.05]}, "next_atom_beyond_those_A": 3.56, "Voronoi_volume_A3": 17.5, "from_the_nearest_Si_site_A": 0.45, "Bader_charge_e": -0.42}, "emptiest_Si_site_before_it_was_emptied": {"height_A": 0.45, "neighbours_A": {"Si": [2.45, 2.54, 2.56, 2.61, 2.94, 2.98], "Ti": [2.57, 2.67, 2.69, 2.73]}, "next_atom_beyond_those_A": 3.15, "Voronoi_volume_A3": 14.1}, "nearest_atom_to_that_site_now_A": 2.14, "Ag_to_that_A": 2.14, "over_the_lowest_form_eV": {"r²SCAN": 0.0}}, {"form": "B", "Ag": {"height_A": 1.17, "neighbours_A": {"Si": [2.51, 2.57, 2.6, 2.71, 2.83, 2.86, 3.17], "Ti": [2.75, 2.75, 2.86, 2.92]}, "next_atom_beyond_those_A": 3.18, "Voronoi_volume_A3": 15.2, "from_the_nearest_Si_site_A": 0.31, "Bader_charge_e": -0.49}, "emptiest_Si_site_before_it_was_emptied": {"height_A": 0.45, "neighbours_A": {"Si": [2.45, 2.54, 2.56, 2.61, 2.94, 2.98], "Ti": [2.57, 2.67, 2.69, 2.73]}, "next_atom_beyond_those_A": 3.15, "Voronoi_volume_A3": 14.1}, "nearest_atom_to_that_site_now_A": 2.2, "Ag_to_that_A": 3.17, "over_the_lowest_form_eV": {"r²SCAN": 0.66}}, {"form": "C", "Ag": {"height_A": 0.03, "neighbours_A": {"Si": [2.63, 2.69, 2.69, 2.81, 2.86, 3.01, 3.05, 3.15], "Ti": [2.64, 2.7, 2.9, 3.11]}, "next_atom_beyond_those_A": 3.63, "Voronoi_volume_A3": 17.0, "from_the_nearest_Si_site_A": 0.5, "Bader_charge_e": -0.4}, "emptiest_Si_site_before_it_was_emptied": {"height_A": 1.75, "neighbours_A": {"Si": [2.44, 2.5, 2.56, 2.76, 2.84], "Ti": [2.55, 2.57, 2.66, 2.7, 2.9]}, "next_atom_beyond_those_A": 3.24, "Voronoi_volume_A3": 13.8}, "nearest_atom_to_that_site_now_A": 2.09, "Ag_to_that_A": 2.09, "over_the_lowest_form_eV": {"r²SCAN": 0.8}}, {"form": "D", "Ag": {"height_A": 0.27, "neighbours_A": {"Si": [2.53, 2.59, 2.68, 2.72, 2.92, 3.0, 3.09], "Ti": [2.69, 2.77, 2.84, 2.87]}, "next_atom_beyond_those_A": 3.47, "Voronoi_volume_A3": 16.0, "from_the_nearest_Si_site_A": 0.36, "Bader_charge_e": -0.46}, "emptiest_Si_site_before_it_was_emptied": {"height_A": 1.42, "neighbours_A": {"Si": [2.44, 2.5, 2.53, 2.58], "Ti": [2.62, 2.63, 2.64, 2.68]}, "next_atom_beyond_those_A": 2.96, "Voronoi_volume_A3": 13.8}, "nearest_atom_to_that_site_now_A": 2.42, "Ag_to_that_A": 2.83, "over_the_lowest_form_eV": {"r²SCAN": 0.81}}, {"form": "E", "Ag": {"height_A": 0.31, "neighbours_A": {"Si": [2.57, 2.59, 2.65, 2.71, 2.89, 2.94, 3.0, 3.14, 3.33], "Ti": [2.71, 2.72, 2.76, 2.86]}, "next_atom_beyond_those_A": 3.97, "Voronoi_volume_A3": 15.1, "from_the_nearest_Si_site_A": 0.17, "Bader_charge_e": -0.46}, "emptiest_Si_site_before_it_was_emptied": {"height_A": 1.42, "neighbours_A": {"Si": [2.44, 2.5, 2.53, 2.58], "Ti": [2.62, 2.63, 2.64, 2.68]}, "next_atom_beyond_those_A": 2.96, "Voronoi_volume_A3": 13.8}, "nearest_atom_to_that_site_now_A": 2.44, "Ag_to_that_A": 3.3, "over_the_lowest_form_eV": {"r²SCAN": 1.0}}, {"form": "F", "Ag": {"height_A": 1.76, "neighbours_A": {"Si": [2.5, 2.5, 2.61, 2.75, 2.79], "Ti": [2.68, 2.7, 2.73, 2.75, 2.94]}, "next_atom_beyond_those_A": 3.26, "Voronoi_volume_A3": 14.8, "from_the_nearest_Si_site_A": 0.06, "Bader_charge_e": -0.62}, "emptiest_Si_site_before_it_was_emptied": {"height_A": 3.66, "neighbours_A": {"Si": [2.51, 2.53, 2.61, 2.64, 2.76], "Ti": [2.55, 2.57, 2.69, 2.77, 2.78]}, "next_atom_beyond_those_A": 3.17, "Voronoi_volume_A3": 13.7}, "nearest_atom_to_that_site_now_A": 1.46, "Ag_to_that_A": 4.18, "host_atoms_well_off_their_sites": 1, "over_the_lowest_form_eV": {"r²SCAN": 1.61}}, {"form": "G", "Ag": {"height_A": 1.74, "neighbours_A": {"Si": [2.5, 2.53, 2.59, 2.72, 2.83], "Ti": [2.67, 2.69, 2.72, 2.73, 2.92]}, "next_atom_beyond_those_A": 3.15, "Voronoi_volume_A3": 14.5, "from_the_nearest_Si_site_A": 0.03, "Bader_charge_e": -0.64}, "emptiest_Si_site_before_it_was_emptied": {"height_A": 4.16, "neighbours_A": {"Si": [2.51, 2.53, 2.77, 2.78, 2.78, 2.92, 3.15, 3.19, 3.21], "Ti": [2.55, 2.55, 2.74, 2.74, 2.83]}, "next_atom_beyond_those_A": 4.18, "Voronoi_volume_A3": 13.9}, "nearest_atom_to_that_site_now_A": 2.49, "Ag_to_that_A": 4.78, "over_the_lowest_form_eV": {"r²SCAN": 1.83}}, {"form": "H", "Ag": {"height_A": 1.78, "neighbours_A": {"Si": [2.5, 2.6, 2.69, 2.78, 3.03, 3.25, 3.31], "Ti": [2.6, 2.63, 2.73, 2.83, 2.87, 3.25]}, "next_atom_beyond_those_A": 3.9, "Voronoi_volume_A3": 15.5, "from_the_nearest_Si_site_A": 0.12, "Bader_charge_e": -0.76}, "emptiest_Si_site_before_it_was_emptied": {"height_A": 1.75, "neighbours_A": {"Si": [2.44, 2.5, 2.56, 2.76, 2.84], "Ti": [2.55, 2.57, 2.66, 2.7, 2.9]}, "next_atom_beyond_those_A": 3.24, "Voronoi_volume_A3": 13.8}, "nearest_atom_to_that_site_now_A": 2.42, "Ag_to_that_A": 2.76, "over_the_lowest_form_eV": {"r²SCAN": 1.9}}], "main_hops": [{"hop": 1, "between_forms": ["E", "B"], "atoms_that_move_A": [["Ag", 3.13]], "Ag_at_the_top": {"height_A": 0.36, "neighbours_A": {"Si": [2.36, 2.37, 2.41], "Ti": [2.66, 2.69, 2.74]}, "next_atom_beyond_those_A": 3.27, "Voronoi_volume_A3": 17.4, "Bader_charge_e": -0.75}, "top_over_its_two_ends_eV": {"r²SCAN": [0.49, 0.82]}, "top_over_the_lowest_form_eV": {"r²SCAN": 1.49}}, {"hop": 2, "between_forms": ["one that isn't listed", "one that isn't listed"], "atoms_that_move_A": [["Si", 2.92]], "Si_at_the_top": {"height_A": 0.56, "neighbours_A": {"Si": [2.35, 2.81], "Ti": [2.39, 2.62, 2.91], "Ag": [2.43]}, "next_atom_beyond_those_A": 3.12, "Voronoi_volume_A3": 17.4, "Bader_charge_e": -0.39}, "top_over_the_lowest_form_eV": {"r²SCAN": 1.5}}, {"hop": 3, "between_forms": ["D", "C"], "atoms_that_move_A": [["Si", 2.55]], "Si_at_the_top": {"height_A": 1.87, "neighbours_A": {"Si": [2.44, 2.5], "Ti": [2.49, 2.5], "Ag": [2.6]}, "next_atom_beyond_those_A": 3.0, "Voronoi_volume_A3": 17.5, "Bader_charge_e": -0.47}, "top_over_its_two_ends_eV": {"r²SCAN": [0.78, 0.79]}, "top_over_the_lowest_form_eV": {"r²SCAN": 1.59}}, {"hop": 4, "between_forms": ["H", "G"], "atoms_that_move_A": [["Ag", 2.78], ["Si", 2.74]], "Ag_at_the_top": {"height_A": 1.8, "neighbours_A": {"Si": [2.52, 2.55, 2.66, 2.86], "Ti": [2.67, 2.68, 2.7, 2.73, 2.83]}, "next_atom_beyond_those_A": 3.19, "Voronoi_volume_A3": 15.2, "Bader_charge_e": -0.71}, "top_over_its_two_ends_eV": {"r²SCAN": [0.33, 0.4]}, "top_over_the_lowest_form_eV": {"r²SCAN": 2.23}}, {"hop": 5, "between_forms": ["H", "one that isn't listed"], "atoms_that_move_A": [["Si", 2.67]], "Si_at_the_top": {"height_A": 0.33, "neighbours_A": {"Ti": [2.44, 2.46], "Si": [2.59, 2.64, 2.7, 2.78, 2.88, 3.0]}, "next_atom_beyond_those_A": 3.13, "Voronoi_volume_A3": 16.9, "Bader_charge_e": -0.39}, "top_over_the_lowest_form_eV": {"r²SCAN": 2.24}}, {"hop": 6, "between_forms": ["F", "one that isn't listed"], "atoms_that_move_A": [["Si", 2.63], ["Si", 1.23]], "Si_at_the_top": {"height_A": 3.45, "neighbours_A": {"Si": [2.32, 2.62, 2.77], "Ti": [2.5, 2.52, 2.58, 2.62]}, "next_atom_beyond_those_A": 3.22, "Voronoi_volume_A3": 16.1, "Bader_charge_e": -0.77}, "top_over_the_lowest_form_eV": {"r²SCAN": 2.27}}, {"hop": 7, "between_forms": ["F", "G"], "atoms_that_move_A": [["Si", 2.44], ["Si", 1.23]], "Si_at_the_top": {"height_A": 3.85, "neighbours_A": {"Ti": [2.5, 2.52], "Si": [2.54, 2.57, 2.77, 2.9, 3.13]}, "next_atom_beyond_those_A": 3.23, "Voronoi_volume_A3": 17.7, "Bader_charge_e": -0.39}, "top_over_its_two_ends_eV": {"r²SCAN": [0.69, 0.47]}, "top_over_the_lowest_form_eV": {"r²SCAN": 2.3}}], "lowest_route_along_[10-1]": {"hops_in_a_repeat": 6, "repeat_A": {"[10-1]": 4.88, "normal to [10-1]": 0.0}, "highest_hop": 3, "migration_barrier_eV": {"r²SCAN": 1.59, "PBEsol": 1.53, "RPBE": 1.43}}, "lowest_route_along_the_normal_to_[10-1]": {"hops_in_a_repeat": 23, "repeat_A": {"[10-1]": 1.38, "normal to [10-1]": 7.48}, "highest_hop": 7, "migration_barrier_eV": {"r²SCAN": 2.3, "PBEsol": 2.29, "RPBE": 2.14}}}], "result": {"in the perfect crystal": {"migration_barrier_eV": {"r²SCAN": 1.02, "PBEsol": 1.08, "RPBE": 0.99}}, "along [10-1]": {"migration_barrier_eV": {"r²SCAN": 1.59, "PBEsol": 1.53, "RPBE": 1.43}}, "along the normal to [10-1]": {"migration_barrier_eV": {"r²SCAN": 2.3, "PBEsol": 2.29, "RPBE": 2.14}}, "segregation_energy_eV_negative_if_bound": {"r²SCAN": -1.87, "PBEsol": -1.88, "RPBE": -1.7}, "easiest_top_over_the_lowest_state_in_the_perfect_crystal_eV": {"r²SCAN": -0.27, "PBEsol": -0.36, "RPBE": -0.27}, "easiest_direction_less_the_perfect_crystal_eV": {"r²SCAN": 0.58, "PBEsol": 0.45, "RPBE": 0.44}, "agreement": "The methods agree on the sign. In r²SCAN, PBEsol and RPBE the migration barrier is higher along the boundary. They span 0.14 eV, or 24% of the largest.", "with_the_segregation_energy_counted": {"about": "That difference plus the segregation energy is the change in the activation energy of the flux that this defect carries, while it's dilute and in equilibrium with the perfect crystal. A strongly bound one soon fills its sites, and then gains less. Another defect may carry more.", "easiest_direction_less_the_perfect_crystal_eV": {"r²SCAN": -1.29, "PBEsol": -1.44, "RPBE": -1.27}, "agreement": "The methods agree on the sign. In r²SCAN, PBEsol and RPBE that flux has a lower activation energy along the boundary. They span 0.17 eV, or 12% of the largest."}, "log10_rates": {"about": "The common logarithm of (kT/h) exp(−E/kT), per second, with that migration barrier as E. The prefactor is assumed, and entropies and correlation are left out, so it may be off by a few powers of ten. It's for a defect that is already there.", "at_100_C": {"easiest direction": {"r²SCAN": -8.6, "PBEsol": -7.8, "RPBE": -6.4, "spread": 2.2}, "perfect crystal": {"r²SCAN": -0.9, "PBEsol": -1.7, "RPBE": -0.5, "spread": 1.2}}, "at_400_C": {"easiest direction": {"r²SCAN": 1.2, "PBEsol": 1.7, "RPBE": 2.4, "spread": 1.2}, "perfect crystal": {"r²SCAN": 5.5, "PBEsol": 5.1, "RPBE": 5.7, "spread": 0.6}}}}, "structures": {"of": "Ag in place of Si, with one Si vacancy, at the boundary, relaxed in r²SCAN", "cell_A": [[6.2638, 7.4844, 0.0], [-3.5063, 7.4844, 0.0], [0.0, 0.0, 27.4326]], "boundary_at_z_A": 13.72, "symbols": "Ti Ti Ti Ti Ti Ti Ti Ti Si Si Si Si Si Si Si Si Si Si Si Si Si Si Si Si Ti Ti Ti Ti Ti Ti Ti Ti Ti Ti Ti Ti Ti Ti Ti Ti Ti Ti Ti Ti Ti Ti Ti Ti Ti Ti Ti Ti Ti Ti Ti Ti Ti Ti Ti Ti Ti Ti Ti Ti Si Si Si Si Si Si Si Si Si Si Si Si Si Si Si Si Si Si Si Si Si Si Si Si Si Si Si Si Si Si Si Si Si Si Si Si Si Si Si Si Si Si Si Si Si Si Si Si Si Si Si Si Si Si Si Si Si Si Si Si Si Si Si Si Si Si Si Si Si Si Si Si Si Si Si Si Si Si Ag", "lowest_form_A": [[1.4, 2.96, 0.41], [2.74, 5.87, 0.96], [4.99, 6.91, 25.63], [3.79, 4.06, 26.09], [2.78, 10.45, 0.41], [4.12, 13.36, 0.96], [6.37, 14.4, 25.63], [5.17, 11.55, 26.09], [5.22, 5.35, 0.4], [2.6, 0.58, 0.45], [0.2, 0.77, 0.92], [3.83, 3.39, 1.12], [1.33, 4.38, 25.55], [2.51, 1.89, 25.68], [2.54, 6.44, 25.9], [4.92, 1.69, 26.01], [6.6, 12.84, 0.4], [3.98, 8.06, 0.45], [1.58, 8.26, 0.92], [5.21, 10.88, 1.12], [2.71, 11.86, 25.55], [3.89, 9.37, 25.68], [3.92, 13.92, 25.9], [6.3, 9.17, 26.01], [5.13, 6.96, 2.62], [5.03, 2.36, 3.23], [2.59, 3.5, 4.99], [3.85, 6.36, 5.54], [0.04, -0.0, 7.26], [1.31, 2.87, 7.83], [3.75, 3.99, 9.52], [5.01, 6.84, 10.12], [1.21, 0.51, 11.85], [2.45, 3.38, 12.41], [4.82, 4.5, 14.11], [3.53, 1.62, 14.74], [1.2, 0.61, 16.53], [1.25, 5.14, 16.94], [3.69, 4.01, 18.73], [2.42, 1.14, 19.25], [6.22, 7.48, 20.99], [4.96, 4.61, 21.54], [2.51, 3.47, 23.24], [1.23, 0.61, 23.87], [6.51, 14.44, 2.62], [6.4, 9.85, 3.23], [3.97, 10.98, 4.98], [5.23, 13.85, 5.54], [1.42, 7.48, 7.26], [2.68, 10.34, 7.82], [5.13, 11.48, 9.54], [6.4, 14.34, 10.15], [2.61, 8.01, 11.9], [3.84, 10.86, 12.37], [6.26, 11.91, 14.12], [4.87, 9.17, 14.66], [2.52, 8.03, 16.32], [2.64, 12.66, 16.95], [5.06, 11.5, 18.69], [3.79, 8.62, 19.25], [7.6, 14.97, 20.99], [6.34, 12.09, 21.56], [3.89, 10.96, 23.25], [2.61, 8.1, 23.86], [2.58, 1.94, 2.66], [1.44, 4.49, 2.73], [3.88, 4.82, 3.23], [2.68, 7.35, 3.29], [1.41, 5.97, 4.96], [3.76, 1.01, 5.0], [1.32, 1.35, 5.51], [5.03, 3.88, 5.56], [3.75, 2.47, 7.21], [2.59, 5.01, 7.29], [5.03, 5.34, 7.79], [2.48, 0.39, 7.86], [2.57, 6.46, 9.53], [4.9, 1.5, 9.56], [2.47, 1.86, 10.09], [1.31, 4.37, 10.14], [4.89, 3.0, 11.86], [3.73, 5.56, 11.95], [3.66, 0.92, 12.28], [1.3, 5.76, 12.32], [1.08, 2.0, 14.2], [3.65, 6.88, 14.16], [2.42, 4.1, 14.86], [3.71, 5.58, 16.35], [4.83, 3.03, 16.47], [2.42, 2.71, 17.0], [3.61, 0.14, 16.99], [4.86, 1.53, 18.68], [2.52, 6.49, 18.71], [4.96, 6.16, 19.22], [1.24, 3.62, 19.3], [2.51, 5.02, 20.93], [3.68, 2.47, 21.02], [1.23, 2.13, 21.52], [3.78, 7.09, 21.58], [3.67, 0.99, 23.25], [1.36, 5.96, 23.28], [3.81, 5.6, 23.77], [4.95, 3.08, 23.84], [3.95, 9.42, 2.66], [2.82, 11.98, 2.73], [5.26, 12.3, 3.23], [4.06, 14.84, 3.3], [2.79, 13.45, 4.96], [5.14, 8.5, 5.01], [2.7, 8.83, 5.5], [6.41, 11.36, 5.57], [5.13, 9.96, 7.21], [3.96, 12.48, 7.29], [6.4, 12.84, 7.81], [3.86, 7.87, 7.86], [3.96, 13.94, 9.52], [6.29, 8.99, 9.57], [3.83, 9.34, 10.05], [2.68, 11.85, 10.12], [6.3, 10.48, 11.87], [5.12, 13.0, 11.89], [5.04, 8.44, 12.17], [2.7, 13.22, 12.22], [2.41, 9.64, 14.13], [7.36, 14.23, 14.58], [3.79, 11.69, 14.81], [5.1, 13.11, 16.34], [6.22, 10.48, 16.47], [3.78, 10.2, 16.91], [4.99, 7.63, 16.93], [6.22, 9.02, 18.7], [3.9, 13.97, 18.75], [6.35, 13.63, 19.23], [2.63, 11.1, 19.28], [3.9, 12.49, 20.94], [5.06, 9.96, 21.02], [2.62, 9.61, 21.52], [5.16, 14.57, 21.58], [5.04, 8.48, 23.25], [2.73, 13.44, 23.28], [5.19, 13.08, 23.77], [6.33, 10.57, 23.84], [6.42, 6.86, 14.42]], "top_of_the_easiest_route_A": [[1.4, 2.96, 0.41], [2.74, 5.87, 0.96], [4.99, 6.91, 25.63], [3.79, 4.06, 26.09], [2.78, 10.45, 0.41], [4.12, 13.36, 0.96], [6.37, 14.4, 25.63], [5.17, 11.55, 26.09], [5.22, 5.35, 0.4], [2.6, 0.58, 0.45], [0.2, 0.77, 0.92], [3.83, 3.39, 1.12], [1.33, 4.38, 25.55], [2.51, 1.89, 25.68], [2.54, 6.44, 25.9], [4.92, 1.69, 26.01], [6.6, 12.84, 0.4], [3.98, 8.06, 0.45], [1.58, 8.26, 0.92], [5.21, 10.88, 1.12], [2.71, 11.86, 25.55], [3.89, 9.37, 25.68], [3.92, 13.92, 25.9], [6.3, 9.17, 26.01], [5.14, 6.98, 2.62], [5.03, 2.38, 3.23], [2.6, 3.52, 4.98], [3.87, 6.4, 5.53], [0.07, 0.04, 7.25], [1.33, 2.91, 7.81], [3.75, 4.07, 9.52], [5.05, 6.9, 10.18], [1.33, 0.58, 11.87], [2.46, 3.31, 12.38], [4.9, 4.42, 14.12], [3.49, 1.58, 14.7], [1.12, 0.49, 16.35], [1.23, 5.09, 16.97], [3.66, 3.96, 18.7], [2.39, 1.09, 19.26], [6.2, 7.45, 20.99], [4.94, 4.58, 21.56], [2.5, 3.45, 23.25], [1.22, 0.6, 23.87], [6.51, 14.46, 2.62], [6.41, 9.86, 3.23], [3.98, 11.01, 4.98], [5.25, 13.88, 5.53], [1.44, 7.52, 7.26], [2.71, 10.4, 7.8], [5.15, 11.55, 9.52], [6.45, 14.38, 10.15], [2.66, 8.22, 11.78], [3.84, 10.88, 12.37], [6.22, 11.94, 14.14], [4.91, 9.09, 14.74], [2.49, 7.99, 16.39], [2.61, 12.56, 16.96], [5.04, 11.44, 18.72], [3.77, 8.58, 19.27], [7.58, 14.93, 20.99], [6.32, 12.06, 21.56], [3.88, 10.94, 23.25], [2.6, 8.08, 23.87], [2.58, 1.95, 2.67], [1.45, 4.51, 2.73], [3.89, 4.84, 3.22], [2.69, 7.37, 3.29], [1.43, 6.0, 4.96], [3.78, 1.04, 5.0], [1.33, 1.38, 5.49], [5.04, 3.92, 5.56], [3.77, 2.52, 7.2], [2.6, 5.05, 7.28], [5.05, 5.4, 7.8], [2.51, 0.43, 7.85], [2.63, 6.54, 9.49], [4.94, 1.58, 9.54], [2.5, 1.91, 10.04], [1.3, 4.38, 10.14], [4.9, 3.17, 11.78], [2.38, 5.75, 11.85], [3.77, 1.03, 12.2], [1.02, 2.07, 14.12], [6.02, 6.65, 14.68], [2.42, 4.11, 14.8], [3.69, 5.53, 16.37], [4.8, 2.96, 16.45], [2.37, 2.63, 16.95], [3.56, 0.1, 17.03], [4.83, 1.49, 18.69], [2.49, 6.44, 18.73], [4.94, 6.1, 19.23], [1.22, 3.57, 19.3], [2.5, 4.97, 20.94], [3.66, 2.44, 21.02], [1.22, 2.09, 21.52], [3.76, 7.06, 21.59], [3.66, 0.97, 23.25], [1.35, 5.94, 23.28], [3.8, 5.58, 23.78], [4.94, 3.07, 23.84], [3.96, 9.43, 2.67], [2.83, 11.99, 2.73], [5.26, 12.32, 3.22], [4.07, 14.86, 3.28], [2.8, 13.49, 4.96], [5.16, 8.53, 5.0], [2.71, 8.86, 5.5], [6.42, 11.4, 5.56], [5.16, 10.01, 7.2], [3.98, 12.55, 7.29], [6.43, 12.88, 7.79], [3.89, 7.94, 7.85], [4.0, 14.02, 9.54], [6.31, 9.04, 9.54], [3.9, 9.44, 10.03], [2.68, 11.94, 10.13], [6.3, 10.59, 11.84], [5.17, 13.05, 11.97], [5.13, 8.48, 12.24], [2.78, 13.29, 12.31], [2.43, 9.51, 14.14], [5.05, 14.33, 14.1], [7.36, 14.13, 14.77], [3.8, 11.53, 14.85], [5.06, 13.0, 16.37], [6.19, 10.45, 16.47], [3.75, 10.12, 16.97], [4.94, 7.58, 17.01], [6.21, 8.96, 18.69], [3.86, 13.92, 18.73], [6.31, 13.59, 19.23], [2.59, 11.06, 19.3], [3.88, 12.46, 20.94], [5.04, 9.92, 21.02], [2.6, 9.58, 21.52], [5.14, 14.54, 21.59], [5.04, 8.46, 23.25], [2.73, 13.42, 23.28], [5.18, 13.07, 23.78], [6.32, 10.55, 23.84], [3.53, 6.82, 13.91]]}, "run_times": ["search for forms and paths on the learned potential PET-MAD (143 atoms): 1,671 s on 16 vCPUs (Intel Xeon).", "r²SCAN relaxations of forms, paths and saddles in the DFT code, 16 runs (143 atoms): 20 to 286 s each on one H100.", "force constants on the learned potential PET-MAD, from which DFT's optimiser starts, 13 runs (143 atoms): 36 to 278 s each on 8 vCPUs (AMD EPYC, Intel Xeon).", "search for forms and paths on the learned potential PET-MAD, 13 runs (95 to 143 atoms): 2 to 353 s each on 8 vCPUs (AMD EPYC, Intel Xeon).", "r²SCAN single point, with a search for lower electronic states, in the DFT code, 16 runs (143 to 144 atoms): 31 to 42 s each on one H100.", "PBEsol stresses of the perfect crystal, for its lattice, in the DFT code (6 atoms): 76 s on 16 vCPUs (AMD EPYC).", "PBEsol single point, with a search for lower electronic states, in the DFT code, 4 runs (143 atoms): 18 to 25 s each on one H100.", "RPBE stresses of the perfect crystal, for its lattice, in the DFT code (6 atoms): 59 s on 16 vCPUs (AMD EPYC).", "RPBE single point, with a search for lower electronic states, in the DFT code, 4 runs (143 atoms): 19 to 26 s each on one H100.", "PBEsol single point, with a search for lower electronic states, in the DFT code (144 atoms): 19 s on one H200.", "RPBE single point, with a search for lower electronic states, in the DFT code (144 atoms): 22 s on one H200.", "r²SCAN relaxations of forms, paths and saddles in the DFT code, 9 runs (95 atoms): 340 to 570 s each on 8 vCPUs (AMD EPYC 9755).", "r²SCAN single point, with a search for lower electronic states, in the DFT code, 10 runs (95 to 96 atoms): 249 to 637 s each on 8 vCPUs (AMD EPYC, AMD EPYC 9755).", "PBEsol single point, with a search for lower electronic states, in the DFT code, 5 runs (95 to 96 atoms): 115 to 261 s each on 8 vCPUs (AMD EPYC, AMD EPYC 9755).", "RPBE single point, with a search for lower electronic states, in the DFT code, 5 runs (95 to 96 atoms): 99 to 220 s each on 8 vCPUs (AMD EPYC, AMD EPYC 9755)."]}